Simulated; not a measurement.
{"formula": "Na2HPO4", "space_group": "P2_1/c", "property": "refractive index and optical absorption", "method": {"name": "r²SCAN by independent particles, moved to HSE06's gap, without excitons, local fields, phonons or spin–orbit coupling", "program": "dft", "known_error": "In our tests on 54 crystals with direct gaps over 1.2 eV, it missed the refractive index measured below the gap by 3% on average, while Abbe numbers were about a quarter too high, and absorption near the edge was often only half the measured."}, "notes": ["The onsets share the error of HSE06's gap. In our tests on 19 crystals other than halides to which it gave over 6 eV, HSE06 missed the measured gap, mostly an edge of absorption, by 0.65 eV on average, and was usually too narrow.", "The remaining notes are on the crystal's structure and ground state.", "The gap in r²SCAN is typically 20 to 30% too narrow, by our tests."], "structure": {"cell": {"a": 5.413, "b": 6.82, "c": 10.891, "beta": 116.14}, "sites": [["Na", "2a", 0, 0, 0], ["Na", "2c", 0, 0, 0.5], ["Na", "4e", 0.3921, 0.2331, 0.3908], ["H", "4e", 0.0439, 0.5054, 0.2642], ["P", "4e", 0.3376, 0.7485, 0.8091], ["O", "4e", 0.2115, 0.577, 0.8547], ["O", "4e", 0.2173, 0.5538, 0.3461], ["O", "4e", 0.2369, 0.7496, 0.655], ["O", "4e", 0.3536, 0.2432, 0.1055]], "relaxed_in": "r²SCAN", "starting_structure": "a calculated one from the Materials Project"}, "values": {"refractive_index_at_long_wavelengths": 1.51, "electronic_permittivity": 2.29, "refractive_index_at_589_nm": 1.52, "refractive_index_at_589_nm_by_polarisation": {"at 27° from c": 1.51, "along b": 1.51, "at 53° from a": 1.56}, "birefringence_at_long_wavelengths": 0.05, "birefringence_at_589_nm": 0.051, "abbe_number": 80, "onset_of_direct_absorption_at_1_per_μm_eV": 7.53, "onset_above_band_gap_eV": 0.77, "onset_of_direct_absorption_at_10_per_μm_eV": 8.46, "direct_absorption_at_589_nm_per_μm": 0, "efficiency_of_an_ideal_solar_cell_0.5_μm_thick_by_direct_absorption_percent": 0.0}, "measured": ["Measured on Na2HPO4 (P21/m): refractive index 1.525 (at 589 nm, greatest principal value).", "Measured on Na2HPO4 (nahpoite, P21/m): refractive index 1.505 (at 589 nm, greatest principal value).", "Measured on Na2HPO4 (P21/m): refractive index 1.499 (at 589 nm, middle principal value).", "Measured on Na2HPO4 (P21/m): refractive index 1.483 (at 589 nm, least principal value)."], "ground_state": {"method": "r²SCAN", "program": "dft", "energy_above_hull_meV_per_atom": 0, "magnetic_order": "none"}, "notes_on_the_results": {"notes": ["Every transition is moved up by 1.11 eV, which makes the least direct gap 6.82 eV, as in HSE06. The band gap in HSE06 is 6.76 eV, and without phonons nothing is absorbed between the two.", "The transition across r²SCAN's least direct gap, at Γ, is weak: its Kane energy 2|p|²/m is 0.04 eV, as a mean over polarisations. That is summed over the 2 transitions within about 0.03 eV of the lowest. The first transition at that point whose mean Kane energy is 1 eV or more lies 1.28 eV higher.", "Direct absorption that is under 1 per μm, but can still matter in a thick piece, begins at the least direct gap of 6.82 eV.", "Some polarisation reaches 1 per μm at 7.33 eV, and at 7.92 eV all of them do, a spread of 0.59 eV.", "Up to 14 eV, the mean ε₂, smoothed, has peaks of 2.4 at 11.2 eV and 2.4 at 13.6 eV."]}, "run_times": {"this_property": ["HSE06 single point with band energies (32 atoms, 18 k-points, bands at 1 k-point): 1.7 min on 16 vCPUs (AMD EPYC).", "r²SCAN single point with independent-particle optics, 2 runs (32 atoms, 48 k-points): 8 s (1 k-point for the optics, 60 empty bands) and 2.6 min (89 empty bands) on 16 vCPUs (AMD EPYC).", "Together these used 71 vCPU-minutes."]}}